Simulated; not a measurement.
{"fragment": "(CH3)2NNH2", "formula": "C2H8N2", "covered_by": "(EtCp)*, 4 in the cell, or 2.3 a nm²", "abbreviations": {"EtCp": "ethylcyclopentadienyl, C7H9"}, "face": "Mo(110)", "about": "Part of a network of reactions for the thermal atomic layer deposition of Mo on itself. The slab was cut from the crystal at rev-vdW-DF2's lattice (a = 3.149 Å), and is 6.7 Å thick, with its lowest 50% of atoms held. In rev-vdW-DF2's tests of this slab with Cl, CO and an adatom, a finer k-mesh than the energies' moved an energy of adsorption by up to 0.03 eV (1.5%), a wider cell (where the site was the same) by 0.02 eV (0.8%), and more held layers by 0.02 eV (0.9%), where the percentages are of those energies' mean size. ", "method": "Plane-wave PAW DFT in our DFT code. rev-vdW-DF2 made the structures and vibrations, from starts that learned potentials proposed, and r²SCAN+rVV10, optB88-vdW and RPBE are single points on those structures. optB88-vdW is close kin to rev-vdW-DF2, so their agreement shows little. RPBE has no dispersion, so it binds large fragments too weakly, to the slab and to each other. A star marks what is adsorbed. Energies are electronic, with no zero-point energy unless they say so. PET-MAD ran with D3 dispersion. The slab is Mo100, with its lowest 50 atoms held, in a cell of 1.75 nm² by 27.5 Å, with a dipole correction. Its k-mesh is 2×2 shifted for structures and 3×3 for energies, which are extrapolated from a Gaussian smearing of 0.2 eV. Each energy had a search for lower electronic states. rev-vdW-DF2's also tested for a magnet, and the other methods have spin only where it found one. In a bond or a structure the slab's atoms are marked (s) and the layer's (l), and z is from the slab's highest atom under the layer alone. Atoms count as bonded within 1.22 times the sum of their covalent radii plus 0.1 Å, and hollows of different stacking aren't told apart. Wavenumbers are with the slab held still, so by the reduced mass the stretch of a bond to one of its atoms is too low, by up to about half where that atom is much the lighter. The layer is held still too, so the stretch of a heavy atom's bond to one of its light atoms can be several times too low. The layer's copies are spectators, and whatever the equation names is added to them. Every structure has that same count, which stay whole on the slab but are arranged anew, and its energy is taken against the layer alone, as its own search arranged it, which needn't be the lowest way. What is added can squeeze the spectators into the rest of a small cell, which can cost more than on a wide face at this coverage. Only a metal atom that is added, bare or in a complex, may bond to spectators, and not if one of its ligands is their like. Any other bond to one counts as another species, and so as another step. Whether such a layer would form, or last at a process's temperature, isn't tested here.", "the_layer_alone_in_rev-vdW-DF2": {"copies_by_their_bonds": {"C to 1 Mo; C to 2 Mo (×4)": 3, "C to 1 Mo (×2); C to 2 Mo; C to 3 Mo (×2)": 1}}, "known_errors": ["Against 9 binding energies of H, O and small molecules on Ru, Rh and Ir, derived from measurements, the mean absolute error was 0.33 eV (29% of the mean size) in rev-vdW-DF2, 0.49 (43%) in r²SCAN+rVV10, 0.33 (29%) in optB88-vdW and 0.29 (25%) in RPBE. In rev-vdW-DF2, all of them were too strong. RPBE's error is mostly that of NH₃ and two alkanes, which it binds too weakly or not at all. In rev-vdW-DF2, 7 differences between them of over 0.2 eV (0.61 on average) were 25% off, and 100% had the right sign. So rev-vdW-DF2 missed our pass mark (0.2 eV and 25%, with differences under 50% off and 85% right in sign). Trends between faces are barely tested. No measured case had a halogen, a precursor or a large ligand, or was on Mo or a compound.", "That check is of clean faces. Among spectators only two values were checked, water's binding among O on Ru and CO's barrier to burning among O on Rh (with 0.44 of a layer, against the measured 0.5), and the mean absolute error was 0.18 eV (20% of the mean size) in rev-vdW-DF2, 0.33 (37%) in r²SCAN+rVV10, 0.18 (21%) in optB88-vdW and 0.27 (30%) in RPBE. These are too few for a pass.", "A lower arrangement may exist. A fragment that is no step's reactant has seldom had such a start.", "Of 161 random states and tops on covered faces, a search twice as long from another seed found one lower by over 0.1 eV for 29 (18%), by 1.12 eV at most, and only a higher one for 25. It found one for 1 of the 2 that had none.", "In 14 random cases with no spin in the narrower cells, VASP's r²SCAN+rVV10 gave the saddles' heights over their two ends within 0.008 eV of this program's on average (1.0% of their mean size), and 0.04 eV at worst."], "search": "The learned potential PET-MAD relaxed 73 starts, and then 48 changes to the lowest. Some were set aside, as two spectators came within bonding distance (1 start). Another learned potential relaxed the lowest again. DFT relaxed 6 of the proposed structures. The given state is from one that was taken from the path of a step.", "reaction": "(CH3)2NNH2(g) → (CH3)2NNH2*", "its_energy_eV": {"covered": {"rev-vdW-DF2": -0.87, "r²SCAN+rVV10": -1.01, "optB88-vdW": -1.0, "RPBE": 0.52, "range": "1.53 eV, 180% of their mean size (0.14 eV without RPBE)", "signs": "differ, but only by RPBE's"}, "clean": {"rev-vdW-DF2": -1.78, "r²SCAN+rVV10": -1.97, "optB88-vdW": -1.8, "RPBE": -0.61}}, "rise_from_the_clean_face_eV": {"rev-vdW-DF2": 0.91, "r²SCAN+rVV10": 0.96, "optB88-vdW": 0.8, "RPBE": 1.13, "range": "0.33 eV, 35% of their mean size (0.16 eV without RPBE)", "signs": "agree"}, "in_rev-vdW-DF2": {"bonded": "N to 1 Mo", "bonded_on_the_clean_face": "N to 1 Mo (×2)", "bonds_to_the_slab_Å": {"N10–Mo(s)": [2.29]}, "own_bonds_Å": {"C1–N5": 1.46, "N5–C6": 1.46, "N5–N10": 1.46}, "bader_charge_e": 0.01, "bader_charges_e": {"C1": 0.31, "N5": -0.66, "C6": 0.3, "N10": -0.73}, "work_function_eV": {"the_layer_alone": 3.34, "with_it": 3.12}, "wavenumbers_cm-1": "66 90 128 135 169 239 300 334 357 421 476 511 787 947 1003 1068 1086 1113 1168 1211 1302 1373 1396 1421 1425 1437 1444 1529 2811 2850 2872 2965 3022 3045 3178 3353", "to_the_nearest_spectators_Å": ["H12–H(l) 1.81", "H11–H(l) 2.08", "N5–H(l) 2.48"], "structure_Å": "C1 0.00 0.00 3.93; H2 -1.01 -0.16 3.52; H3 0.22 -0.78 4.69; H4 0.02 0.98 4.42; N5 0.97 -0.01 2.84; C6 2.33 0.24 3.32; H7 2.65 -0.54 4.06; H8 3.02 0.23 2.46; H9 2.36 1.21 3.82; N10 0.97 -1.31 2.19; H11 1.48 -1.99 2.77; H12 -0.01 -1.62 2.20; Mo(s) 1.25 -1.46 -0.08; H(l) -1.73 -2.19 2.20; H(l) 3.54 -2.18 2.46; H(l) 0.87 2.47 2.85"}, "notes": ["Some of the clean face's values are from a cell of another width."], "run_times": ["a search for a fragment's layers with the learned potential PET-MAD (244 atoms): 8,285 s on 16 vCPUs (AMD EPYC).", "anneals by molecular dynamics, and relaxations with a learned potential, and not DFT (164 atoms): 132 s on one shared H100.", "relaxations with a learned potential, and not DFT, 2 runs (164 to 176 atoms): 2 s each on one shared H100.", "rev-vdW-DF2 relaxation of a slab in our DFT code, 10 runs (164 to 176 atoms): 87 to 1,007 s each on 16 vCPUs (AMD EPYC, Intel Xeon).", "a run of our DFT code that needed more memory, 2 runs (164 to 176 atoms): 347 to 537 s each on 16 vCPUs (AMD EPYC, Intel Xeon).", "rev-vdW-DF2 single point on a slab in our DFT code, with a search for lower electronic states, 2 runs (164 to 176 atoms): 299 to 491 s each on 32 vCPUs (AMD EPYC, Intel Xeon).", "a search for a fragment's poses with the learned potential PET-MAD (112 atoms): 461 s on 16 vCPUs (AMD EPYC).", "a search for a fragment's poses among spectators with the learned potential PET-MAD (176 atoms): 769 s on 16 vCPUs (AMD EPYC).", "r²SCAN+rVV10 single point on a slab in our DFT code, with a search for lower electronic states, 2 runs (164 to 176 atoms): 360 to 466 s each on 16 vCPUs (AMD EPYC).", "optB88-vdW single point on a slab in our DFT code, with a search for lower electronic states, 2 runs (164 to 176 atoms): 128 to 182 s each on 16 vCPUs (AMD EPYC).", "RPBE single point on a slab in our DFT code, with a search for lower electronic states, 2 runs (164 to 176 atoms): 92 to 111 s each on 16 vCPUs (AMD EPYC).", "rev-vdW-DF2 single point on a slab in our DFT code, with a search for lower electronic states (164 atoms): 187 s on 16 vCPUs (Intel Xeon).", "rev-vdW-DF2 force constants of an adsorbate by finite differences in our DFT code, 2 runs (176 atoms): 1,690 to 5,806 s each on 16 vCPUs (AMD EPYC, Intel Xeon)."]}